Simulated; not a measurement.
{"material": "amorphous Si₀.₈Hf₀.₂O₂ on 4H-SiC", "family": "amorphous insulators on GaN and silicon carbide", "design": {"channel": "4H-SiC", "host": "Si", "guest": "Hf", "share": 0.2, "nitrogen": 0}, "what": "one periodic stack of amorphous Si₀.₈Hf₀.₂O₂ and 4H-SiC(0001), with two interfaces", "formula": "Hf7C120H24O82Si148", "method": "Quenched from the melt with the learned potential PET-MAD, and partly relaxed in r²SCAN with the channel's inner planes held. The barriers use this stack's line-up, HSE06 edges for the channel, and dielectric-dependent PBE0 edges for the vibrating glass. The channel is two mirrored halves, whose backs are capped with hydrogen and face each other across a gap.", "check_against_measurements": {"summary": "Barriers for holes were compared with 18 photoemission values from three groups, mostly of simple oxides on GaN. A change of insulator within one group's values was 0.63 eV off, against 1.03 eV for predicting no change, but among the metal oxides alone it was hardly better than predicting no change. Barriers for electrons failed the same check (1.6 eV off, no better than no change), and oxynitrides, the interface's own dipole and the other properties are unchecked.", "properties": {"barrier for holes": {"bar": "missed, with an error in a change of 0.63 eV, where 0.5 was allowed and predicting no change gives 1.03", "least_change_taken_as_resolved": "0.65 eV"}}, "failed": {"barrier for electrons": "an error in a change of 1.63 eV, against a bar of 0.50 and 1.60 for predicting no change"}}, "known_limit": "Against 12 measured cases on GaN and SiC, ten of this method's conduction edges were within about 0.8 eV, as often high as low. MgO's was about 3 eV too low, and that of an oxide of Al and Ti 1.5 eV too high. So a change in the barrier for electrons between insulators was no better than predicting none.", "caveats": ["By our own rule, a cell is partly crystallised if its cations' strongest Bragg peak is over half a perfect crystal's. Glassy ones have 0.15 to 0.4 of it, and some lie between.", "The hybrid's gaps of these glasses can miss those of real films by about 2 eV either way. Silica's is 9.9 eV against a measured 8.9 (Afanas'ev and Stesmans, 2000), and MgO's barriers on GaN are 2.3 eV for holes and 0.1 for electrons, against a measured 1.2 and 2.8 (Supardan and colleagues, 2019)."], "against_photoemission": "This very pair wasn't compared. In the check's SiO₂ on 4H-SiC, the insulator's conduction edge over the channel's valence edge is 0.13 eV above one group's measured value, and the barrier for holes is 0.88 eV above one group's measured value. This design may miss by another amount.", "quench_ps": 13.8, "partly_crystallised": false, "strongest_bragg_peak_of_the_cations": 0.227, "barriers_ev": {"electrons": 3.063, "holes": 2.756}, "r2scan_gap_at_one_k_point_ev": 3.023, "largest_force_left_ev_angstrom": 0.078, "structure_from_learned_potential": {"lattice_angstrom": [[9.228, 5.328, 0.0], [-9.228, 5.328, 0.0], [0.0, 0.0, 46.586]], "sites_fractional": [["Si", 0.0052, 0.5069, 0.5879], ["Si", 0.1714, 0.8401, 0.5881], ["Si", 0.0055, 0.0016, 0.588], ["Si", 0.1674, 0.3373, 0.5897], ["Si", 0.3374, 0.6778, 0.5888], ["Si", 0.3386, 0.1709, 0.5858], ["Si", 0.5049, 0.5063, 0.588], ["Si", 0.6667, 0.8327, 0.5887], ["Si", 0.506, 0.0091, 0.5885], ["Si", 0.6796, 0.3344, 0.5861], ["Si", 0.8328, 0.6622, 0.5881], ["Si", 0.8424, 0.1685, 0.5905], ["C", 0.1709, 0.6734, 0.5749], ["C", 0.3368, 0.0037, 0.5737], ["C", 0.1701, 0.1717, 0.5748], ["C", 0.3347, 0.5047, 0.5765], ["C", 0.5042, 0.8393, 0.5751], ["C", 0.5072, 0.3379, 0.5755], ["C", 0.6699, 0.6694, 0.5743], ["C", 0.8368, 0.9999, 0.5764], ["C", 0.6757, 0.1664, 0.5741], ["C", 0.8394, 0.5031, 0.5733], ["C", 0.0009, 0.8329, 0.5753], ["C", 0.003, 0.337, 0.5755], ["Si", 0.1675, 0.6681, 0.5342], ["Si", 0.3338, 0.0001, 0.5337], ["Si", 0.1668, 0.1677, 0.5341], ["Si", 0.333, 0.5008, 0.5348], ["Si", 0.5007, 0.8345, 0.5345], ["Si", 0.5012, 0.3342, 0.5341], ["Si", 0.6673, 0.6673, 0.534], ["Si", 0.8335, 0.9999, 0.5348], ["Si", 0.6688, 0.1661, 0.5341], ["Si", 0.8346, 0.5006, 0.5335], ["Si", 0.9998, 0.833, 0.5343], ["Si", 0.9999, 0.3337, 0.5346], ["C", 0.1667, 0.5, 0.5208], ["C", 0.3333, 0.8333, 0.5208], ["C", 0.1667, 1.0, 0.5208], ["C", 0.3333, 0.3333, 0.5208], ["C", 0.5, 0.6667, 0.5208], ["C", 0.5, 0.1667, 0.5208], ["C", 0.6667, 0.5, 0.5208], ["C", 0.8333, 0.8333, 0.5208], ["C", 0.6667, 1.0, 0.5208], ["C", 0.8333, 0.3333, 0.5208], ["C", 0.0, 0.6667, 0.5208], ["C", 0.0, 0.1667, 0.5208], ["Si", 0.1667, 0.5, 0.4802], ["Si", 0.3333, 0.8333, 0.4802], ["Si", 0.1667, 1.0, 0.4802], ["Si", 0.3333, 0.3333, 0.4802], ["Si", 0.5, 0.6667, 0.4802], ["Si", 0.5, 0.1667, 0.4802], ["Si", 0.6667, 0.5, 0.4802], ["Si", 0.8333, 0.8333, 0.4802], ["Si", 0.6667, 1.0, 0.4802], ["Si", 0.8333, 0.3333, 0.4802], ["Si", 0.0, 0.6667, 0.4802], ["Si", 0.0, 0.1667, 0.4802], ["C", 0.1667, 0.6667, 0.4666], ["C", 0.3333, 0.0, 0.4666], ["C", 0.1667, 0.1667, 0.4666], ["C", 0.3333, 0.5, 0.4666], ["C", 0.5, 0.8333, 0.4666], ["C", 0.5, 0.3333, 0.4666], ["C", 0.6667, 0.6667, 0.4666], ["C", 0.8333, 0.0, 0.4666], ["C", 0.6667, 0.1667, 0.4666], ["C", 0.8333, 0.5, 0.4666], ["C", 0.0, 0.8333, 0.4666], ["C", 0.0, 0.3333, 0.4666], ["Si", 0.1667, 0.6667, 0.4261], ["Si", 0.3333, 0.0, 0.4261], ["Si", 0.1667, 0.1667, 0.4261], ["Si", 0.3333, 0.5, 0.4261], ["Si", 0.5, 0.8333, 0.4261], ["Si", 0.5, 0.3333, 0.4261], ["Si", 0.6667, 0.6667, 0.4261], ["Si", 0.8333, 0.0, 0.4261], ["Si", 0.6667, 0.1667, 0.4261], ["Si", 0.8333, 0.5, 0.4261], ["Si", 0.0, 0.8333, 0.4261], ["Si", 0.0, 0.3333, 0.4261], ["C", 1.0, 0.5, 0.4127], ["C", 0.1667, 0.8333, 0.4127], ["C", 0.0, 0.0, 0.4127], ["C", 0.1667, 0.3333, 0.4127], ["C", 0.3333, 0.6667, 0.4127], ["C", 0.3333, 0.1667, 0.4127], ["C", 0.5, 0.5, 0.4127], ["C", 0.6667, 0.8333, 0.4127], ["C", 0.5, 1.0, 0.4127], ["C", 0.6667, 0.3333, 0.4127], ["C", 0.8333, 0.6667, 0.4127], ["C", 0.8333, 0.1667, 0.4127], ["Si", 1.0, 0.5, 0.3721], ["Si", 0.1667, 0.8333, 0.3721], ["Si", 0.0, 0.0, 0.3721], ["Si", 0.1667, 0.3333, 0.3721], ["Si", 0.3333, 0.6667, 0.3721], ["Si", 0.3333, 0.1667, 0.3721], ["Si", 0.5, 0.5, 0.3721], ["Si", 0.6667, 0.8333, 0.3721], ["Si", 0.5, 1.0, 0.3721], ["Si", 0.6667, 0.3333, 0.3721], ["Si", 0.8333, 0.6667, 0.3721], ["Si", 0.8333, 0.1667, 0.3721], ["C", 0.1667, 0.6667, 0.3585], ["C", 0.3333, 0.0, 0.3585], ["C", 0.1667, 0.1667, 0.3585], ["C", 0.3333, 0.5, 0.3585], ["C", 0.5, 0.8333, 0.3585], ["C", 0.5, 0.3333, 0.3585], ["C", 0.6667, 0.6667, 0.3585], ["C", 0.8333, 0.0, 0.3585], ["C", 0.6667, 0.1667, 0.3585], ["C", 0.8333, 0.5, 0.3585], ["C", 0.0, 0.8333, 0.3585], ["C", 0.0, 0.3333, 0.3585], ["H", 0.1667, 0.6667, 0.3356], ["H", 0.3333, 0.0, 0.3356], ["H", 0.1667, 0.1667, 0.3356], ["H", 0.3333, 0.5, 0.3356], ["H", 0.5, 0.8333, 0.3356], ["H", 0.5, 0.3333, 0.3356], ["H", 0.6667, 0.6667, 0.3356], ["H", 0.8333, 0.0, 0.3356], ["H", 0.6667, 0.1667, 0.3356], ["H", 0.8333, 0.5, 0.3356], ["H", 0.0, 0.8333, 0.3356], ["H", 0.0, 0.3333, 0.3356], ["Si", 0.9973, 0.5065, 0.999], ["Si", 0.1666, 0.8392, 0.9986], ["Si", 0.0, 0.0024, 0.0017], ["Si", 0.1692, 0.3393, 0.9999], ["Si", 0.3331, 0.667, 0.001], ["Si", 0.3391, 0.173, 0.9986], ["Si", 0.4976, 0.5037, 0.0016], ["Si", 0.6684, 0.8362, 0.0013], ["Si", 0.4986, 0.9978, 0.0001], ["Si", 0.6634, 0.3353, 0.0005], ["Si", 0.8327, 0.6713, 0.0002], ["Si", 0.8319, 0.1665, 0.9975], ["C", 0.1665, 0.6712, 0.0125], ["C", 0.3338, 0.0036, 0.0126], ["C", 0.1693, 0.1702, 0.0121], ["C", 0.3319, 0.5019, 0.0154], ["C", 0.5005, 0.8336, 0.0138], ["C", 0.4993, 0.3369, 0.0141], ["C", 0.6666, 0.6687, 0.0141], ["C", 0.8337, 0.0044, 0.0142], ["C", 0.6666, 0.1677, 0.0124], ["C", 0.8308, 0.5029, 0.0131], ["C", 0.0005, 0.8349, 0.014], ["C", 0.9982, 0.3362, 0.0113], ["Si", 0.1664, 0.6675, 0.0536], ["Si", 0.3332, 0.0007, 0.0536], ["Si", 0.1677, 0.1676, 0.0536], ["Si", 0.3329, 0.5001, 0.0549], ["Si", 0.5002, 0.8333, 0.0543], ["Si", 0.4996, 0.3336, 0.0543], ["Si", 0.6668, 0.6669, 0.0544], ["Si", 0.8333, 0.0012, 0.0543], ["Si", 0.6669, 0.1666, 0.0535], ["Si", 0.8328, 0.5007, 0.0539], ["Si", 0.0002, 0.8333, 0.0542], ["Si", 0.9994, 0.3338, 0.0532], ["C", 0.1667, 0.5, 0.0674], ["C", 0.3333, 0.8333, 0.0674], ["C", 0.1667, 1.0, 0.0674], ["C", 0.3333, 0.3333, 0.0674], ["C", 0.5, 0.6667, 0.0674], ["C", 0.5, 0.1667, 0.0674], ["C", 0.6667, 0.5, 0.0674], ["C", 0.8333, 0.8333, 0.0674], ["C", 0.6667, 1.0, 0.0674], ["C", 0.8333, 0.3333, 0.0674], ["C", 0.0, 0.6667, 0.0674], ["C", 0.0, 0.1667, 0.0674], ["Si", 0.1667, 0.5, 0.1081], ["Si", 0.3333, 0.8333, 0.1081], ["Si", 0.1667, 1.0, 0.1081], ["Si", 0.3333, 0.3333, 0.1081], ["Si", 0.5, 0.6667, 0.1081], ["Si", 0.5, 0.1667, 0.1081], ["Si", 0.6667, 0.5, 0.1081], ["Si", 0.8333, 0.8333, 0.1081], ["Si", 0.6667, 1.0, 0.1081], ["Si", 0.8333, 0.3333, 0.1081], ["Si", 0.0, 0.6667, 0.1081], ["Si", 0.0, 0.1667, 0.1081], ["C", 0.1667, 0.6667, 0.1216], ["C", 0.3333, 0.0, 0.1216], ["C", 0.1667, 0.1667, 0.1216], ["C", 0.3333, 0.5, 0.1216], ["C", 0.5, 0.8333, 0.1216], ["C", 0.5, 0.3333, 0.1216], ["C", 0.6667, 0.6667, 0.1216], ["C", 0.8333, 0.0, 0.1216], ["C", 0.6667, 0.1667, 0.1216], ["C", 0.8333, 0.5, 0.1216], ["C", 0.0, 0.8333, 0.1216], ["C", 0.0, 0.3333, 0.1216], ["Si", 0.1667, 0.6667, 0.1622], ["Si", 0.3333, 0.0, 0.1622], ["Si", 0.1667, 0.1667, 0.1622], ["Si", 0.3333, 0.5, 0.1622], ["Si", 0.5, 0.8333, 0.1622], ["Si", 0.5, 0.3333, 0.1622], ["Si", 0.6667, 0.6667, 0.1622], ["Si", 0.8333, 0.0, 0.1622], ["Si", 0.6667, 0.1667, 0.1622], ["Si", 0.8333, 0.5, 0.1622], ["Si", 0.0, 0.8333, 0.1622], ["Si", 0.0, 0.3333, 0.1622], ["C", 1.0, 0.5, 0.1755], ["C", 0.1667, 0.8333, 0.1755], ["C", 0.0, 0.0, 0.1755], ["C", 0.1667, 0.3333, 0.1755], ["C", 0.3333, 0.6667, 0.1755], ["C", 0.3333, 0.1667, 0.1755], ["C", 0.5, 0.5, 0.1755], ["C", 0.6667, 0.8333, 0.1755], ["C", 0.5, 1.0, 0.1755], ["C", 0.6667, 0.3333, 0.1755], ["C", 0.8333, 0.6667, 0.1755], ["C", 0.8333, 0.1667, 0.1755], ["Si", 1.0, 0.5, 0.2162], ["Si", 0.1667, 0.8333, 0.2162], ["Si", 0.0, 0.0, 0.2162], ["Si", 0.1667, 0.3333, 0.2162], ["Si", 0.3333, 0.6667, 0.2162], ["Si", 0.3333, 0.1667, 0.2162], ["Si", 0.5, 0.5, 0.2162], ["Si", 0.6667, 0.8333, 0.2162], ["Si", 0.5, 1.0, 0.2162], ["Si", 0.6667, 0.3333, 0.2162], ["Si", 0.8333, 0.6667, 0.2162], ["Si", 0.8333, 0.1667, 0.2162], ["C", 0.1667, 0.6667, 0.2297], ["C", 0.3333, 0.0, 0.2297], ["C", 0.1667, 0.1667, 0.2297], ["C", 0.3333, 0.5, 0.2297], ["C", 0.5, 0.8333, 0.2297], ["C", 0.5, 0.3333, 0.2297], ["C", 0.6667, 0.6667, 0.2297], ["C", 0.8333, 0.0, 0.2297], ["C", 0.6667, 0.1667, 0.2297], ["C", 0.8333, 0.5, 0.2297], ["C", 0.0, 0.8333, 0.2297], ["C", 0.0, 0.3333, 0.2297], ["H", 0.1667, 0.6667, 0.2527], ["H", 0.3333, 0.0, 0.2527], ["H", 0.1667, 0.1667, 0.2527], ["H", 0.3333, 0.5, 0.2527], ["H", 0.5, 0.8333, 0.2527], ["H", 0.5, 0.3333, 0.2527], ["H", 0.6667, 0.6667, 0.2527], ["H", 0.8333, 0.0, 0.2527], ["H", 0.6667, 0.1667, 0.2527], ["H", 0.8333, 0.5, 0.2527], ["H", 0.0, 0.8333, 0.2527], ["H", 0.0, 0.3333, 0.2527], ["O", 0.1442, 0.1302, 0.8565], ["Si", 0.5125, 0.2619, 0.9431], ["O", 0.8796, 0.229, 0.8312], ["O", 0.5846, 0.1425, 0.6808], ["Si", 0.0363, 0.3356, 0.8953], ["O", 0.9831, 0.5286, 0.9649], ["O", 0.4801, 0.5074, 0.9666], ["Si", 0.7882, 0.1355, 0.8593], ["O", 0.4195, 0.8654, 0.6751], ["O", 0.1778, 0.8692, 0.6237], ["O", 0.6544, 0.1816, 0.8008], ["O", 0.4431, 0.638, 0.6645], ["Hf", 0.9026, 0.6071, 0.8524], ["O", 0.9819, 0.9853, 0.9668], ["Si", 0.9459, 0.8357, 0.8193], ["O", 0.2094, 0.3473, 0.8195], ["O", 0.516, 0.2496, 0.7437], ["Si", 0.2709, 0.2624, 0.8376], ["O", 0.3859, 0.978, 0.8149], ["O", 0.1521, 0.33, 0.6251], ["O", 0.3353, 0.1909, 0.8155], ["O", 0.7259, 0.4462, 0.8693], ["Si", 0.6679, 0.4012, 0.7373], ["Si", 0.3381, 0.5089, 0.9524], ["O", 0.6065, 0.9203, 0.8114], ["O", 0.0277, 0.4397, 0.9192], ["O", 0.8529, 0.2476, 0.8874], ["Si", 0.7345, 0.9328, 0.7904], ["O", 0.7019, 0.3261, 0.62], ["O", 0.9123, 0.5794, 0.6692], ["O", 0.2917, 0.4941, 0.7365], ["Si", 0.4833, 0.979, 0.9311], ["O", 0.6557, 0.8368, 0.7628], ["O", 0.6368, 0.6079, 0.8917], ["O", 0.0535, 0.5682, 0.8452], ["O", 0.7037, 0.6744, 0.6658], ["Si", 0.0184, 0.523, 0.6572], ["O", 0.9206, 0.377, 0.7816], ["O", 0.6173, 0.0797, 0.8534], ["O", 0.335, 0.3483, 0.6802], ["O", 0.017, 0.5267, 0.6223], ["Hf", 0.8094, 0.0722, 0.9227], ["O", 0.3972, 0.3667, 0.8599], ["O", 0.1805, 0.6243, 0.6696], ["O", 0.5533, 0.7223, 0.714], ["O", 0.1113, 0.9253, 0.8089], ["O", 0.6919, 0.8402, 0.9661], ["Si", 0.6698, 0.4784, 0.8995], ["Hf", 0.5402, 0.2137, 0.6467], ["O", 0.8448, 0.8971, 0.9205], ["Si", 0.7668, 0.5681, 0.6552], ["O", 0.8733, 0.1637, 0.6255], ["O", 0.6052, 0.4904, 0.7209], ["Si", 0.3524, 0.1184, 0.7366], ["Si", 0.5814, 0.6668, 0.6441], ["O", 0.3325, 0.1594, 0.6222], ["O", 0.1947, 0.3635, 0.9651], ["O", 0.0375, 0.0107, 0.6232], ["O", 0.6481, 0.3342, 0.9657], ["Si", 0.909, 0.4628, 0.7533], ["O", 0.8404, 0.8899, 0.8074], ["Si", 0.5436, 0.8237, 0.7378], ["Hf", 0.443, 0.5143, 0.7087], ["O", 0.2383, 0.1596, 0.7203], ["Si", 0.2805, 0.0351, 0.8014], ["O", 0.2348, 0.582, 0.7893], ["Si", 0.9593, 0.5346, 0.9308], ["Hf", 0.428, 0.5384, 0.8804], ["O", 0.0507, 0.6941, 0.9167], ["Si", 0.1692, 0.8534, 0.9284], ["Si", 0.4912, 0.9961, 0.6987], ["O", 0.3618, 0.0041, 0.7153], ["O", 0.0305, 0.19, 0.9094], ["O", 0.9768, 0.3595, 0.6654], ["O", 0.7856, 0.5089, 0.7624], ["O", 0.1332, 0.9643, 0.9123], ["O", 0.8344, 0.6982, 0.9646], ["O", 0.6488, 0.8115, 0.624], ["O", 0.3655, 0.1888, 0.9633], ["O", 0.3353, 0.6498, 0.9661], ["Si", 0.2427, 0.5952, 0.755], ["O", 0.5066, 0.0368, 0.6225], ["O", 0.8269, 0.1533, 0.9621], ["Si", 0.8383, 0.8448, 0.9533], ["O", 0.3416, 0.5185, 0.9188], ["O", 0.523, 0.3709, 0.918], ["O", 0.9532, 0.8286, 0.856], ["O", 0.6303, 0.4132, 0.6624], ["O", 0.6023, 0.9524, 0.916], ["O", 0.2168, 0.055, 0.6691], ["Si", 0.1817, 0.0142, 0.6358], ["Si", 0.0129, 0.2501, 0.6478], ["O", 0.5272, 0.1439, 0.9243], ["O", 0.3926, 0.644, 0.8504], ["O", 0.5135, 0.5248, 0.6229], ["O", 0.1588, 0.4127, 0.8721], ["O", 0.3399, 0.7075, 0.6233], ["O", 0.8188, 0.6361, 0.6225], ["O", 0.4905, 0.9741, 0.9659], ["O", 0.1629, 0.8516, 0.9637], ["O", 0.3237, 0.8721, 0.9194], ["O", 0.7982, 0.3657, 0.7265], ["Hf", 0.013, 0.0039, 0.8847], ["O", 0.8254, 0.0158, 0.872], ["Si", 0.2078, 0.1873, 0.6868], ["Si", 0.5558, 0.0364, 0.8202], ["Si", 0.8252, 0.2273, 0.7979], ["O", 0.8359, 0.1009, 0.7809], ["O", 0.5918, 0.9784, 0.7225], ["O", 0.7983, 0.4926, 0.9211], ["O", 0.8754, 0.6631, 0.8144], ["Hf", 0.2074, 0.5263, 0.8303], ["O", 0.0789, 0.5649, 0.7442], ["Si", 0.3438, 0.7155, 0.6581], ["O", 0.2856, 0.0432, 0.7669], ["O", 0.3758, 0.7605, 0.7482], ["O", 0.0557, 0.1707, 0.6733]]}, "structure_after_r2scan": {"lattice_angstrom": [[9.228, 5.328, 0.0], [-9.228, 5.328, 0.0], [0.0, 0.0, 46.586]], "sites_fractional": [["Si", 0.0025, 0.5027, 0.5878], ["Si", 0.1683, 0.8354, 0.5877], ["Si", 0.0024, 0.9974, 0.5877], ["Si", 0.1644, 0.333, 0.5898], ["Si", 0.3345, 0.6736, 0.5887], ["Si", 0.3352, 0.1665, 0.5861], ["Si", 0.5025, 0.502, 0.588], ["Si", 0.6636, 0.8282, 0.5888], ["Si", 0.5035, 0.0056, 0.5887], ["Si", 0.6765, 0.3309, 0.5867], ["Si", 0.8304, 0.6587, 0.5882], ["Si", 0.8392, 0.1646, 0.5901], ["C", 0.1683, 0.6693, 0.5747], ["C", 0.3344, 0.0003, 0.5738], ["C", 0.1678, 0.1684, 0.5748], ["C", 0.3326, 0.5012, 0.5766], ["C", 0.5021, 0.8363, 0.5752], ["C", 0.5039, 0.3339, 0.5756], ["C", 0.6679, 0.6659, 0.5743], ["C", 0.8337, 0.996, 0.5763], ["C", 0.6731, 0.1637, 0.5742], ["C", 0.8367, 0.4995, 0.5736], ["C", 0.9981, 0.8291, 0.575], ["C", 0.0008, 0.3337, 0.5754], ["Si", 0.167, 0.6674, 0.5342], ["Si", 0.3335, 0.9996, 0.5338], ["Si", 0.1667, 0.1673, 0.5342], ["Si", 0.3326, 0.5001, 0.5349], ["Si", 0.5005, 0.8342, 0.5346], ["Si", 0.5007, 0.3335, 0.5343], ["Si", 0.6671, 0.6668, 0.5341], ["Si", 0.8328, 0.9989, 0.5348], ["Si", 0.6685, 0.1657, 0.5342], ["Si", 0.8341, 0.4999, 0.5338], ["Si", 0.9991, 0.832, 0.5343], ["Si", 0.9996, 0.3331, 0.5347], ["C", 0.1667, 0.5, 0.5208], ["C", 0.3333, 0.8333, 0.5208], ["C", 0.1667, 1.0, 0.5208], ["C", 0.3333, 0.3333, 0.5208], ["C", 0.5, 0.6667, 0.5208], ["C", 0.5, 0.1667, 0.5208], ["C", 0.6667, 0.5, 0.5208], ["C", 0.8333, 0.8333, 0.5208], ["C", 0.6667, 1.0, 0.5208], ["C", 0.8333, 0.3333, 0.5208], ["C", 0.0, 0.6667, 0.5208], ["C", 0.0, 0.1667, 0.5208], ["Si", 0.1667, 0.5, 0.4802], ["Si", 0.3333, 0.8333, 0.4802], ["Si", 0.1667, 1.0, 0.4802], ["Si", 0.3333, 0.3333, 0.4802], ["Si", 0.5, 0.6667, 0.4802], ["Si", 0.5, 0.1667, 0.4802], ["Si", 0.6667, 0.5, 0.4802], ["Si", 0.8333, 0.8333, 0.4802], ["Si", 0.6667, 1.0, 0.4802], ["Si", 0.8333, 0.3333, 0.4802], ["Si", 0.0, 0.6667, 0.4802], ["Si", 0.0, 0.1667, 0.4802], ["C", 0.1667, 0.6667, 0.4666], ["C", 0.3333, 0.0, 0.4666], ["C", 0.1667, 0.1667, 0.4666], ["C", 0.3333, 0.5, 0.4666], ["C", 0.5, 0.8333, 0.4666], ["C", 0.5, 0.3333, 0.4666], ["C", 0.6667, 0.6667, 0.4666], ["C", 0.8333, 0.0, 0.4666], ["C", 0.6667, 0.1667, 0.4666], ["C", 0.8333, 0.5, 0.4666], ["C", 0.0, 0.8333, 0.4666], ["C", 0.0, 0.3333, 0.4666], ["Si", 0.1667, 0.6667, 0.4261], ["Si", 0.3333, 0.0, 0.4261], ["Si", 0.1667, 0.1667, 0.4261], ["Si", 0.3333, 0.5, 0.4261], ["Si", 0.5, 0.8333, 0.4261], ["Si", 0.5, 0.3333, 0.4261], ["Si", 0.6667, 0.6667, 0.4261], ["Si", 0.8333, 0.0, 0.4261], ["Si", 0.6667, 0.1667, 0.4261], ["Si", 0.8333, 0.5, 0.4261], ["Si", 0.0, 0.8333, 0.4261], ["Si", 0.0, 0.3333, 0.4261], ["C", 1.0, 0.5, 0.4127], ["C", 0.1667, 0.8333, 0.4127], ["C", 0.0, 0.0, 0.4127], ["C", 0.1667, 0.3333, 0.4127], ["C", 0.3333, 0.6667, 0.4127], ["C", 0.3333, 0.1667, 0.4127], ["C", 0.5, 0.5, 0.4127], ["C", 0.6667, 0.8333, 0.4127], ["C", 0.5, 1.0, 0.4127], ["C", 0.6667, 0.3333, 0.4127], ["C", 0.8333, 0.6667, 0.4127], ["C", 0.8333, 0.1667, 0.4127], ["Si", 1.0, 0.5, 0.3721], ["Si", 0.1667, 0.8333, 0.3721], ["Si", 0.0, 0.0, 0.3721], ["Si", 0.1667, 0.3333, 0.3721], ["Si", 0.3333, 0.6667, 0.3721], ["Si", 0.3333, 0.1667, 0.3721], ["Si", 0.5, 0.5, 0.3721], ["Si", 0.6667, 0.8333, 0.3721], ["Si", 0.5, 1.0, 0.3721], ["Si", 0.6667, 0.3333, 0.3721], ["Si", 0.8333, 0.6667, 0.3721], ["Si", 0.8333, 0.1667, 0.3721], ["C", 0.1667, 0.6667, 0.3585], ["C", 0.3333, 0.0, 0.3585], ["C", 0.1667, 0.1667, 0.3585], ["C", 0.3333, 0.5, 0.3585], ["C", 0.5, 0.8333, 0.3585], ["C", 0.5, 0.3333, 0.3585], ["C", 0.6667, 0.6667, 0.3585], ["C", 0.8333, 0.0, 0.3585], ["C", 0.6667, 0.1667, 0.3585], ["C", 0.8333, 0.5, 0.3585], ["C", 0.0, 0.8333, 0.3585], ["C", 0.0, 0.3333, 0.3585], ["H", 0.1667, 0.6667, 0.3356], ["H", 0.3333, 0.0, 0.3356], ["H", 0.1667, 0.1667, 0.3356], ["H", 0.3333, 0.5, 0.3356], ["H", 0.5, 0.8333, 0.3356], ["H", 0.5, 0.3333, 0.3356], ["H", 0.6667, 0.6667, 0.3356], ["H", 0.8333, 0.0, 0.3356], ["H", 0.6667, 0.1667, 0.3356], ["H", 0.8333, 0.5, 0.3356], ["H", 0.0, 0.8333, 0.3356], ["H", 0.0, 0.3333, 0.3356], ["Si", 0.9947, 0.5008, 0.9991], ["Si", 0.1646, 0.8347, 0.9986], ["Si", 0.9972, 0.9988, 0.001], ["Si", 0.1678, 0.3371, 0.9998], ["Si", 0.3315, 0.6646, 0.0007], ["Si", 0.3365, 0.1697, 0.999], ["Si", 0.4961, 0.5013, 0.0015], ["Si", 0.6672, 0.8342, 0.0013], ["Si", 0.4972, 0.9961, 0.0001], ["Si", 0.6615, 0.3325, 0.0005], ["Si", 0.8311, 0.6668, 0.0009], ["Si", 0.8304, 0.1647, 0.9987], ["C", 0.1643, 0.6674, 0.0122], ["C", 0.3318, 0.0003, 0.0125], ["C", 0.1666, 0.1671, 0.0117], ["C", 0.3307, 0.5, 0.0153], ["C", 0.4991, 0.8318, 0.0136], ["C", 0.4978, 0.3348, 0.0141], ["C", 0.6651, 0.6665, 0.0141], ["C", 0.8326, 0.0018, 0.0143], ["C", 0.6645, 0.1657, 0.0127], ["C", 0.8294, 0.4994, 0.0133], ["C", 0.9995, 0.8329, 0.0138], ["C", 0.9976, 0.3337, 0.0118], ["Si", 0.1661, 0.6668, 0.0535], ["Si", 0.3328, 0.0, 0.0535], ["Si", 0.167, 0.1668, 0.0535], ["Si", 0.3327, 0.4998, 0.0547], ["Si", 0.5, 0.8328, 0.0541], ["Si", 0.4993, 0.3334, 0.0542], ["Si", 0.6663, 0.6664, 0.0544], ["Si", 0.8331, 0.0006, 0.0543], ["Si", 0.6664, 0.1662, 0.0536], ["Si", 0.8324, 0.4999, 0.054], ["Si", 0.0002, 0.8331, 0.0541], ["Si", 0.9995, 0.3334, 0.0533], ["C", 0.1667, 0.5, 0.0674], ["C", 0.3333, 0.8333, 0.0674], ["C", 0.1667, 1.0, 0.0674], ["C", 0.3333, 0.3333, 0.0674], ["C", 0.5, 0.6667, 0.0674], ["C", 0.5, 0.1667, 0.0674], ["C", 0.6667, 0.5, 0.0674], ["C", 0.8333, 0.8333, 0.0674], ["C", 0.6667, 1.0, 0.0674], ["C", 0.8333, 0.3333, 0.0674], ["C", 0.0, 0.6667, 0.0674], ["C", 0.0, 0.1667, 0.0674], ["Si", 0.1667, 0.5, 0.1081], ["Si", 0.3333, 0.8333, 0.1081], ["Si", 0.1667, 1.0, 0.1081], ["Si", 0.3333, 0.3333, 0.1081], ["Si", 0.5, 0.6667, 0.1081], ["Si", 0.5, 0.1667, 0.1081], ["Si", 0.6667, 0.5, 0.1081], ["Si", 0.8333, 0.8333, 0.1081], ["Si", 0.6667, 1.0, 0.1081], ["Si", 0.8333, 0.3333, 0.1081], ["Si", 0.0, 0.6667, 0.1081], ["Si", 0.0, 0.1667, 0.1081], ["C", 0.1667, 0.6667, 0.1216], ["C", 0.3333, 0.0, 0.1216], ["C", 0.1667, 0.1667, 0.1216], ["C", 0.3333, 0.5, 0.1216], ["C", 0.5, 0.8333, 0.1216], ["C", 0.5, 0.3333, 0.1216], ["C", 0.6667, 0.6667, 0.1216], ["C", 0.8333, 0.0, 0.1216], ["C", 0.6667, 0.1667, 0.1216], ["C", 0.8333, 0.5, 0.1216], ["C", 0.0, 0.8333, 0.1216], ["C", 0.0, 0.3333, 0.1216], ["Si", 0.1667, 0.6667, 0.1622], ["Si", 0.3333, 0.0, 0.1622], ["Si", 0.1667, 0.1667, 0.1622], ["Si", 0.3333, 0.5, 0.1622], ["Si", 0.5, 0.8333, 0.1622], ["Si", 0.5, 0.3333, 0.1622], ["Si", 0.6667, 0.6667, 0.1622], ["Si", 0.8333, 0.0, 0.1622], ["Si", 0.6667, 0.1667, 0.1622], ["Si", 0.8333, 0.5, 0.1622], ["Si", 0.0, 0.8333, 0.1622], ["Si", 0.0, 0.3333, 0.1622], ["C", 1.0, 0.5, 0.1755], ["C", 0.1667, 0.8333, 0.1755], ["C", 0.0, 0.0, 0.1755], ["C", 0.1667, 0.3333, 0.1755], ["C", 0.3333, 0.6667, 0.1755], ["C", 0.3333, 0.1667, 0.1755], ["C", 0.5, 0.5, 0.1755], ["C", 0.6667, 0.8333, 0.1755], ["C", 0.5, 1.0, 0.1755], ["C", 0.6667, 0.3333, 0.1755], ["C", 0.8333, 0.6667, 0.1755], ["C", 0.8333, 0.1667, 0.1755], ["Si", 1.0, 0.5, 0.2162], ["Si", 0.1667, 0.8333, 0.2162], ["Si", 0.0, 0.0, 0.2162], ["Si", 0.1667, 0.3333, 0.2162], ["Si", 0.3333, 0.6667, 0.2162], ["Si", 0.3333, 0.1667, 0.2162], ["Si", 0.5, 0.5, 0.2162], ["Si", 0.6667, 0.8333, 0.2162], ["Si", 0.5, 1.0, 0.2162], ["Si", 0.6667, 0.3333, 0.2162], ["Si", 0.8333, 0.6667, 0.2162], ["Si", 0.8333, 0.1667, 0.2162], ["C", 0.1667, 0.6667, 0.2297], ["C", 0.3333, 0.0, 0.2297], ["C", 0.1667, 0.1667, 0.2297], ["C", 0.3333, 0.5, 0.2297], ["C", 0.5, 0.8333, 0.2297], ["C", 0.5, 0.3333, 0.2297], ["C", 0.6667, 0.6667, 0.2297], ["C", 0.8333, 0.0, 0.2297], ["C", 0.6667, 0.1667, 0.2297], ["C", 0.8333, 0.5, 0.2297], ["C", 0.0, 0.8333, 0.2297], ["C", 0.0, 0.3333, 0.2297], ["H", 0.1667, 0.6667, 0.2527], ["H", 0.3333, 0.0, 0.2527], ["H", 0.1667, 0.1667, 0.2527], ["H", 0.3333, 0.5, 0.2527], ["H", 0.5, 0.8333, 0.2527], ["H", 0.5, 0.3333, 0.2527], ["H", 0.6667, 0.6667, 0.2527], ["H", 0.8333, 0.0, 0.2527], ["H", 0.6667, 0.1667, 0.2527], ["H", 0.8333, 0.5, 0.2527], ["H", 0.0, 0.8333, 0.2527], ["H", 0.0, 0.3333, 0.2527], ["O", 0.1284, 0.0928, 0.8571], ["Si", 0.5069, 0.2565, 0.9438], ["O", 0.8569, 0.1966, 0.8302], ["O", 0.5626, 0.1286, 0.6823], ["Si", 0.0177, 0.3013, 0.8946], ["O", 0.9728, 0.5072, 0.9648], ["O", 0.4786, 0.5051, 0.9665], ["Si", 0.7692, 0.0987, 0.8583], ["O", 0.414, 0.8538, 0.6744], ["O", 0.1725, 0.8612, 0.6233], ["O", 0.6281, 0.1315, 0.7992], ["O", 0.4335, 0.623, 0.6635], ["Hf", 0.8847, 0.5666, 0.853], ["O", 0.9735, 0.9761, 0.966], ["Si", 0.9228, 0.7894, 0.8186], ["O", 0.1898, 0.3068, 0.8201], ["O", 0.4903, 0.2197, 0.7436], ["Si", 0.2542, 0.2242, 0.8383], ["O", 0.3614, 0.9343, 0.8144], ["O", 0.146, 0.3223, 0.6252], ["O", 0.316, 0.1503, 0.8161], ["O", 0.7064, 0.4051, 0.8696], ["Si", 0.6418, 0.3714, 0.7377], ["Si", 0.337, 0.5063, 0.9521], ["O", 0.5813, 0.8737, 0.8124], ["O", 0.0009, 0.3986, 0.9192], ["O", 0.8371, 0.2115, 0.8861], ["Si", 0.7063, 0.8838, 0.7909], ["O", 0.6957, 0.3221, 0.6207], ["O", 0.9071, 0.5706, 0.6691], ["O", 0.2655, 0.4642, 0.736], ["Si", 0.4819, 0.9779, 0.931], ["O", 0.6214, 0.7967, 0.7627], ["O", 0.6293, 0.5853, 0.8876], ["O", 0.0342, 0.526, 0.8461], ["O", 0.6989, 0.6667, 0.6659], ["Si", 0.0125, 0.5137, 0.657], ["O", 0.8901, 0.3248, 0.7783], ["O", 0.5973, 0.0416, 0.8528], ["O", 0.3225, 0.3248, 0.68], ["O", 0.0137, 0.52, 0.6223], ["Hf", 0.8056, 0.053, 0.9267], ["O", 0.3809, 0.3315, 0.8602], ["O", 0.1746, 0.6134, 0.6696], ["O", 0.5221, 0.6972, 0.7133], ["O", 0.0874, 0.8858, 0.8081], ["O", 0.692, 0.8379, 0.9658], ["Si", 0.6605, 0.4586, 0.8984], ["Hf", 0.5325, 0.2063, 0.6473], ["O", 0.829, 0.871, 0.9203], ["Si", 0.762, 0.5606, 0.6552], ["O", 0.8672, 0.1568, 0.6251], ["O", 0.581, 0.4659, 0.7226], ["Si", 0.3266, 0.0887, 0.7367], ["Si", 0.5767, 0.6581, 0.6441], ["O", 0.3258, 0.1514, 0.6228], ["O", 0.1931, 0.3617, 0.965], ["O", 0.0322, 0.0038, 0.6229], ["O", 0.6447, 0.3289, 0.9657], ["Si", 0.8802, 0.4238, 0.7526], ["O", 0.8076, 0.83, 0.8061], ["Si", 0.5125, 0.7946, 0.7381], ["Hf", 0.4209, 0.4894, 0.7091], ["O", 0.2158, 0.135, 0.7206], ["Si", 0.2579, 0.9954, 0.8012], ["O", 0.206, 0.542, 0.7891], ["Si", 0.9525, 0.5107, 0.9306], ["Hf", 0.4139, 0.5076, 0.8793], ["O", 0.064, 0.6663, 0.9175], ["Si", 0.1632, 0.8314, 0.9284], ["Si", 0.472, 0.9778, 0.6992], ["O", 0.3352, 0.9759, 0.7147], ["O", 0.013, 0.1568, 0.909], ["O", 0.97, 0.3501, 0.6652], ["O", 0.7586, 0.4688, 0.7636], ["O", 0.1064, 0.9242, 0.9117], ["O", 0.83, 0.686, 0.9652], ["O", 0.6432, 0.8029, 0.6241], ["O", 0.3605, 0.1842, 0.9637], ["O", 0.334, 0.6471, 0.9658], ["Si", 0.2139, 0.5621, 0.7549], ["O", 0.5042, 0.034, 0.6227], ["O", 0.8242, 0.1511, 0.9635], ["Si", 0.833, 0.8292, 0.9532], ["O", 0.3426, 0.5145, 0.9185], ["O", 0.5179, 0.3667, 0.9188], ["O", 0.9332, 0.788, 0.8552], ["O", 0.6252, 0.4059, 0.6632], ["O", 0.6033, 0.9538, 0.9162], ["O", 0.2004, 0.0356, 0.6692], ["Si", 0.1738, 0.0039, 0.6357], ["Si", 0.0057, 0.2405, 0.6475], ["O", 0.5197, 0.1405, 0.9239], ["O", 0.3762, 0.6057, 0.8485], ["O", 0.5123, 0.5168, 0.6229], ["O", 0.1478, 0.3819, 0.8731], ["O", 0.334, 0.7019, 0.623], ["O", 0.816, 0.6323, 0.6227], ["O", 0.4904, 0.9746, 0.9657], ["O", 0.1581, 0.8394, 0.9636], ["O", 0.3239, 0.8682, 0.9193], ["O", 0.7706, 0.3387, 0.7249], ["Hf", 0.9873, 0.9637, 0.8834], ["O", 0.8124, 0.9801, 0.868], ["Si", 0.1907, 0.1662, 0.687], ["Si", 0.5314, 0.9918, 0.8201], ["Si", 0.8, 0.1814, 0.7968], ["O", 0.8142, 0.0517, 0.7821], ["O", 0.5644, 0.9531, 0.724], ["O", 0.7995, 0.4909, 0.9192], ["O", 0.8606, 0.6173, 0.8144], ["Hf", 0.1878, 0.4858, 0.8299], ["O", 0.0503, 0.5313, 0.7444], ["Si", 0.3371, 0.7035, 0.6577], ["O", 0.2622, 0.0094, 0.7668], ["O", 0.3447, 0.7293, 0.7487], ["O", 0.0435, 0.1571, 0.673]]}, "definitions": "The barrier for holes is the channel's valence edge less the insulator's, and that for electrons is the insulator's conduction edge less the channel's. By our own rule, the glass's valence edge passes over one filled level for every 20 anions, which in oxides usually puts it 0.2 to 0.7 eV under the highest, and with nitrogen can put it further. Its conduction edge passes over up to as many empty levels that are spread over fewer than ten atoms.", "run_times": ["r²SCAN and HSE06 on the channel's crystal (8 atoms): 8 s on 16 vCPUs (Intel Xeon).", "melt, quench and vibrations of the glass with PET-MAD, 6 runs (105 atoms): 878 to 936 s each on 4 vCPUs (Intel Xeon).", "r²SCAN relaxation of the glass in the DFT code, 6 runs (105 atoms): 92 to 231 s each on 16 vCPUs (AMD EPYC, Intel Xeon).", "levels of the glass in the DFT code, once with HSE06 and twice with dielectric-dependent PBE0, 6 runs (105 atoms): 227 to 608 s each on 16 vCPUs (AMD EPYC, Intel Xeon).", "melt and quench of the insulator on the channel with PET-MAD, 10 runs (285 atoms): 729 to 2,213 s each on 16 vCPUs (AMD EPYC, Intel Xeon).", "r²SCAN relaxation of the stack in the DFT code, 10 runs (381 atoms): 164 to 324 s each on 16 vCPUs (AMD EPYC, Intel Xeon)."]}